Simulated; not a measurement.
{"formula": "C11H13NO3S", "space_group": "P-1", "property": "Bader charges", "method": {"name": "r²SCAN+rVV10, with Bader's analysis of the density", "program": "our DFT code", "known_error": "In our tests on over 100 crystals, our DFT code's and VASP's mean charges of an element differed by 0.01 e in the median, and by about 0.3 e at most, in perchlorates, where our DFT code's match a calculation with all the electrons."}, "notes": ["Sites are numbered by element in the order of the structure's list, and are given only where an element's atoms differ by 0.05 e or more.", "A Bader charge is not an oxidation state: in a salt it's usually smaller, and in an alloy it also counts how the atoms share the space.", "Our own script averages the atoms' charges, and gives any maximum of the density on a bond between two like atoms of a non-metal or metalloid to those atoms.", "The remaining notes are on the crystal's structure and ground state.", "In a crystal of molecules, the gap in r²SCAN+rVV10 was typically 35 to 45% narrower than by G₀W₀ in our tests."], "caution": "The crystal's structure or ground state is in some doubt; see the notes after the results.", "values": {"mean_charges_e": {"C": 0.15, "H": 0.05, "O": -1.31, "N": -1.4, "S": 3.1}, "charges_of_unlike_sites_e": {"C1": 0.34, "C2": 0.03, "C3": 1.5, "C4": -0.24, "C5": 0.02, "C6": -0.03, "C7": 0.03, "C8": -0.01, "C9": 0.0, "C10": -0.01, "C11": 0.0, "H1": 0.07, "H2": 0.03, "H3": 0.05, "H4": 0.01, "H5": 0.15, "H6": 0.02, "H7": -0.01, "H8": 0.09, "H9": 0.1, "H10": -0.01, "H11": 0.09, "H12": 0.01, "H13": 0.01, "O1": -1.36, "O2": -1.35, "O3": -1.21}, "mean_basin_volumes_Å3": {"C": 9.4, "H": 6.5, "O": 18.7, "N": 11.2, "S": 5.9}}, "structure": {"cell": {"a": 7.005, "b": 7.21, "c": 11.38, "alpha": 104.1, "beta": 91.38, "gamma": 108.45}, "sites": [["C", "2i", -0.0087, 0.3026, 0.1479], ["C", "2i", 0.1265, 0.2922, 0.0455], ["C", "2i", 0.1678, 0.4246, 0.3596], ["C", "2i", 0.1914, 0.7736, 0.4314], ["C", "2i", 0.2387, 0.9622, 0.5133], ["C", "2i", 0.2345, 0.6129, 0.4599], ["C", "2i", 0.3165, 0.2474, 0.0783], ["C", "2i", 0.3354, -0.0135, 0.6273], ["C", "2i", 0.3314, 0.6389, 0.5733], ["C", "2i", 0.3828, 0.8284, 0.6565], ["C", "2i", 0.4349, 0.2146, 0.9693], ["H", "2i", 0.0518, 0.8383, 0.824], ["H", "2i", 0.0356, 0.1735, 0.9666], ["H", "2i", 0.1469, 0.6723, 0.8803], ["H", "2i", 0.1679, 0.4337, 0.0176], ["H", "2i", 0.2057, 0.086, 0.4891], ["H", "2i", 0.2736, 0.1132, 0.1138], ["H", "2i", 0.3442, 0.084, 0.8965], ["H", "2i", 0.3751, 0.132, 0.694], ["H", "2i", 0.3647, 0.5137, 0.5952], ["H", "2i", 0.4129, 0.3729, 0.1528], ["H", "2i", 0.4636, 0.8548, 0.7446], ["H", "2i", 0.4766, 0.3452, 0.9311], ["H", "2i", 0.4264, 0.8134, 1.0077], ["O", "2i", 0.128, 0.3124, 0.731], ["O", "2i", 0.2118, 0.7997, 0.203], ["O", "2i", 0.177, 0.26, 0.3623], ["N", "2i", 0.0895, 0.4619, 0.2586], ["S", "2i", 0.0805, 0.6984, 0.2796]], "relaxed_in": "r²SCAN+rVV10", "starting_structure": "a measured one from the Crystallography Open Database"}, "ground_state": {"method": "r²SCAN+rVV10", "program": "our DFT code", "energy_above_hull_meV_per_atom": 198, "magnetic_order": "none"}, "notes_on_the_results": {"notes": ["The remaining notes are on the crystal's structure and ground state.", "The crystal's relaxation moved far from the starting structure.", "Its volume ends 10% smaller and its cell's b ends 7% shorter than in the measured structure from which it began. The calculation leaves out thermal and zero-point expansion."]}, "run_times": {"this_property": ["Our DFT code, r²SCAN+rVV10 single point with Bader charges (58 atoms, 90 k-points): 55 s on 16 vCPUs (Intel Xeon)."]}}